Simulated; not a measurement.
{"formula": "BaCu3F9", "space_group": "Amm2", "property": "refractive index and optical absorption", "method": {"name": "r²SCAN by independent particles, moved to HSE06's gap, without excitons, local fields, phonons or spin–orbit coupling", "program": "dft", "known_error": "We have no test on magnets, and in our tests on 54 other crystals with direct gaps over 1.2 eV, it missed the refractive index measured below the gap by 3% on average."}, "notes": ["HSE06 can hold up moments and open a false gap in a compound of more than divalent copper that is really a metal.", "The onsets share the error of HSE06's gap. In our tests on 44 magnetic insulators of 3d metals, HSE06 missed the measured gap, mostly an edge of absorption, by 0.7 eV on average, and was usually too wide.", "The remaining notes are on the crystal's structure and ground state.", "r²SCAN can choose the wrong magnetic order, or give one to a crystal that really has none."], "caution": "Some of these results are doubtful; see the notes after them.", "values": {"refractive_index_at_long_wavelengths": 2.54, "electronic_permittivity": 6.45, "refractive_index_at_589_nm": 1.15, "refractive_index_at_589_nm_by_polarisation": {"along a": 2.24, "along b": 0.06, "along c": 1.41}, "birefringence_at_long_wavelengths": 1.113, "birefringence_at_589_nm": 2.18, "abbe_number": null, "onset_of_direct_absorption_at_1_per_μm_eV": 1.17, "onset_above_band_gap_eV": 0.09, "onset_of_direct_absorption_at_10_per_μm_eV": 1.19, "direct_absorption_at_589_nm_per_μm": 1.5, "efficiency_of_an_ideal_solar_cell_0.5_μm_thick_by_direct_absorption_percent": 29.6}, "structure": {"cell": {"a": 3.815, "b": 13.177, "c": 7.104}, "sites": [["Ba", "2a", 0, 0, 0], ["Cu", "2b", 0.5, 0, 0.4287], ["Cu", "4e", 0.5, 0.2481, 0.6727], ["F", "2a", 0, 0, 0.4033], ["F", "4d", 0, 0.2422, 0.1737], ["F", "4e", 0.5, 0.0917, 0.2058], ["F", "4e", 0.5, 0.0978, 0.6214], ["F", "4e", 0.5, 0.198, 0.9224]], "relaxed_in": "r²SCAN", "starting_structure": "a calculated one from the Alexandria database"}, "ground_state": {"method": "r²SCAN", "program": "dft", "energy_above_hull_meV_per_atom": 99, "magnetic_order": "antiferromagnetic"}, "notes_on_the_results": {"notes": ["Every transition is moved up by 0.68 eV, which makes the least direct gap 1.17 eV, as in HSE06. The band gap in HSE06 is 1.09 eV, and without phonons nothing is absorbed between the two.", "The transition across r²SCAN's least direct gap is weak: its Kane energy 2|p|²/m is 0.15 eV, as a mean over polarisations (0.00 along a, 0.43 along b and 0.03 along c). No transition at that point up to 3.0 eV higher has a mean Kane energy of 1 eV. But absorption is strong just above that gap, so the transition across the least direct gap doesn't describe the edge.", "The polarisations' onsets lie close together: their spread, from where one reaches 1 per μm to where all do, is 0.01 eV.", "Up to 8 eV, the mean ε₂, smoothed by 0.1 eV, has peaks of 18 at 1.4 eV, 3.4 at 3.0 eV and 0.81 at 5.4 eV.", "Light of 589 nm lies above the direct gap, so the index there is the real part of a complex one, which we haven't tested and which can change fast with the wavelength. The mean index rises by 1.1207 from 656 to 486 nm, for an Abbe number of 0.2, which doesn't count, since the crystal absorbs at or near those wavelengths.", "Sunlight (AM1.5G) offers 44.5 mA/cm² above the band gap of 1.09 eV, of which a film 500 nm thick on a mirror, with no reflection at its front, absorbs 40.5 by direct transitions. With only the radiative loss of a perfect absorber with that gap, a film's efficiency would be 29.6%. That is as uncertain as the absorption near the edge.", "The shift exceeds the gap that it corrects, so the strength of the absorption near the edge is uncertain. Where that absorption is strong, the index is uncertain too, even at long wavelengths. In a magnet one shift for all transitions is crude, and those within an ion's own shell, which colour many such crystals, are missing.", "The remaining notes are on the crystal's structure and ground state.", "The crystal's relaxation began in space group P6/mmm with 13 atoms in the primitive cell, and didn't keep that symmetry.", "Against the structure on which the magnetic orders were first compared, the lowest one's relaxation strains the crystal by up to 5.3% and shifts atoms by up to 0.54 Å.", "Without a U, the gap in r²SCAN of a compound with moments on an open d shell can be several times too narrow."]}, "run_times": {"this_property": ["HSE06 single point with band energies (26 atoms, 3×3×3 k-mesh, bands at 9 k-points, spin-polarised): 1.9 min on 16 vCPUs (AMD EPYC).", "r²SCAN single point with independent-particle optics (26 atoms, 135 k-points, 217 bands, k·p interpolation between the k-points, spin-polarised): 2.3 min on 16 vCPUs (AMD EPYC).", "r²SCAN single point with independent-particle optics (26 atoms, 135 k-points, 1 k-point for the optics, 40 empty bands, spin-polarised): 70 s on 16 vCPUs (AMD EPYC).", "Together these used 85 vCPU-minutes."]}}